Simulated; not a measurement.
{"formula": "CoSi", "space_group": "P2_13", "property": "relaxed structure and ground state", "method": {"name": "rVV10", "program": "VASP 6.6.1", "in_general": "The crystal is relaxed with density functional theory in VASP, a plane-wave PAW code, using rVV10, a nonlocal van der Waals functional, with spin. DFT starts from a learned potential's guess (PET-MAD or PET-OMat) where that lies near the starting structure, and from the starting structure too where the guess goes far. A few collinear magnetic orders are tried wherever a moment survives, and the relaxation keeps the starting symmetry unless such an order lowers it. All this is at 0 K, for perfectly ordered crystals, without zero-point energy, spin–orbit coupling or a Hubbard U. VASP gives the energies, forces and stresses, and our own optimiser moves the atoms and the cell, with the stress corrected for the finite cutoff."}, "structure": {"cell": {"a": 4.451}, "sites": [["Co", "4a", 0.1048, 0.1048, 0.1048], ["Si", "4a", 0.4067, 0.4067, 0.4067]], "relaxed_in": "rVV10", "starting_structure": "a measured one from the Crystallography Open Database", "before_relaxation": {"space_group": "P2_13", "cell": {"a": 4.438}, "sites": [["Co", "4a", 0.11, 0.11, 0.11], ["Si", "4a", 0.407, 0.407, 0.407]]}}, "values": {"volume_Å3_per_atom": 11.02, "density_g_per_cm3": 6.56, "formation_energy_eV_per_atom": -0.487, "band_gap_eV": 0.0, "magnetic_order": "none"}, "measured": ["Measured at an unlisted temperature: a = 4.438 Å (Boren, Arkiv foer Kemi, Mineralogi och Geologi, A 11, 1, 1933; COD 1010036). Cells that old were often given in kX units, and so may be 0.2% too short. The relaxed volume is 0.9% larger. In the measured cell, the relaxed fractional coordinates put every atom within 0.04 Å of its measured place."], "notes_on_the_results": {"notes": ["Relaxed CoSi: space group P2_13, 8 atoms in the primitive cell, 11.02 Å³ per atom, 6.56 g/cm³", "Neighbours: Co has 7 Si (1 at 2.33, 3 at 2.35 and 3 at 2.44 Å) and 6 Co at 2.74 Å. Si has 7 Co (1 at 2.33, 3 at 2.35 and 3 at 2.44 Å) and 6 Si at 2.75 Å.", "Formation energy: −0.487 eV per atom, from ferromagnetic hcp Co (space group P6_3/mmc) and Si (space group Fd-3m).", "Magnetism: no moments. No lower state came from starting with parallel or opposed spins.", "Band gap (rVV10): none, as the valence and conduction bands overlap, by at least 0.21 eV. The density of states at the Fermi level, averaged over about 0.1 eV, is 0.18 per eV per atom."]}, "run_times": {"this_calculation": ["The learned potential PET-OMat, first guess at the structure, which DFT may not use (8 atoms): 12 s on 4 vCPUs (AMD EPYC).", "VASP, rVV10 single point, 7 runs (8 atoms): from 19 s (256 k-points, light settings) to 64 s (250 k-points, spin-polarised, light settings) on 16 vCPUs, summing to 4.6 min.", "VASP, rVV10 single point, 4 runs (16 atoms, spin-polarised, light settings): from 2.2 min (128 k-points) to 3.4 min (5×5×5 k-mesh) on 32 vCPUs, summing to 11 min.", "The learned potential PET-OMat, finite-difference Hessian to precondition DFT's relaxation (8 atoms): 11 s on 4 vCPUs (AMD EPYC).", "VASP, rVV10 relaxation (8 atoms, 250 k-points, 3 steps): 76 s on 16 vCPUs (Intel Xeon).", "VASP, rVV10 single point with band energies (8 atoms, 500 k-points, bands at 358 k-points): 2.7 min on 16 vCPUs (AMD EPYC).", "Together these used 8.0 vCPU-hours."]}}